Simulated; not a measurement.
{"formula": "Ca3MgAg8", "space_group": "R3m", "property": "optical response and colour of a metal", "method": {"name": "r²SCAN", "program": "dft", "known_error": "In our tests on 21 metals, its reflectance near 633 nm missed the measured one by 4 percentage points in the median, but by 19 to 28 in copper, TiN and AuAl₂, and in an earlier test by 38 in VN."}, "notes": ["The spectrum is that of independent particles, without local fields or spin–orbit coupling. The free electrons' damping isn't calculated, but taken as 0.1 eV. The transitions between bands are smeared by 0.1 eV, and their lifetimes, which would smooth peaks and dips, are left out.", "A reflectance is a flat surface's at normal incidence, and the colour is that of its mirror reflection in daylight. They and ε are means over polarisations. The film is free-standing and has that mean ε, and the sunlight is AM1.5G. The sphere is far smaller than the wavelength, and a value for a range is a mean over photon energy.", "r²SCAN puts the filled d bands of Ag too high, so any transitions from them begin too low, in a true metal by some tenths of an eV.", "The lowest plasmon is taken as the first energy at which ε₁ rises through zero with an ε₂ under 2, or under 5 if that zero is sharp. The strongest peak of energy loss can lie far higher. Over 8 eV ε₁ often grazes zero, so the plasmon can be many eV wide, and another zero could have counted. Its energy hasn't been tested against measurement."], "values": {"unscreened_plasma_energy_of_free_electrons_eV": 4.71, "least_unscreened_plasma_energy_over_polarisations_eV": 4.41, "polarisation_of_plasmon_and_onset": "along c", "lowest_plasmon_eV": 9.04, "interband_onset_eV": null, "reflectance_percent": {"450 nm": 58, "550 nm": 78, "633 nm": 83, "650 nm": 84}, "permittivity_at_633_nm": {"ε1": -13, "ε2": 5.2}, "interband_ε2": {"0.5 eV": 121, "0.75 eV": 46, "1 eV": 25, "1.25 eV": 12, "1.5 eV": 8.3, "2 eV": 4.7, "3 eV": 3.8, "5 eV": 3.6}, "plasmonic_quality_−ε1/ε2_at_633_nm": 2.5, "colour_CIELAB": {"L*": 91, "a*": -2, "b*": 14, "C*": 15}, "sunlight_absorbed_by_an_opaque_piece_percent": 19, "daylight_through_a_10_nm_film_percent": 52, "width_of_hyperbolic_range_eV": 0.0, "absorption_of_a_small_sphere_in_water_um2_per_um3": {"400 to 700 nm": 42, "700 to 1350 nm": 2.2}, "mean_interband_ε2_from_800_to_2500_nm": 34}, "structure": {"cell": {"a": 5.639, "c": 27.809}, "sites": [["Ca", "3a", 0, 0, 0], ["Ca", "3a", 0, 0, 0.1283], ["Ca", "3a", 0, 0, 0.5121], ["Mg", "3a", 0, 0, 0.6331], ["Ag", "3a", 0, 0, 0.3172], ["Ag", "3a", 0, 0, 0.8177], ["Ag", "9b", 0.167, 0.833, 0.4001], ["Ag", "9b", 0.1674, 0.8326, 0.9016]], "relaxed_in": "r²SCAN", "starting_structure": "a calculated one from the Alexandria database"}, "ground_state": {"method": "r²SCAN", "program": "dft", "energy_above_hull_meV_per_atom": 34, "magnetic_order": "none"}, "notes_on_the_results": {"notes": ["The free electrons' plasma energy is 4.71 eV (4.4 across c and 5.2 along c). The plasmon is given for light polarised along c, where the crystal conducts best. That polarisation's ε₁ first rises through zero at 4.11 eV, but with an ε₂ of 2.7 that is too damped to count as a plasmon. With such a loss a zero counts only if its width is under a fifth of its energy, and this one's width is 0.97 eV. The lowest zero that is sharp, or has little loss, is the plasmon at 9.04 eV.", "Up to 8 eV, the mean ε₂ of the transitions between bands has a local peak of 4.0 at 4.5 eV. For light polarised along c, the ε₂ of the transitions between bands is already over 1 at 0.3 eV, the lowest energy that is looked at, so no onset is given. A clear window, in which it stays under 1 just above the plasmon, is looked for only where the plasmon lies under 5 eV.", "Between 0.5 and 5 eV, a small sphere of it in water absorbs with its most prominent peak at 3.24 eV, where its cross-section for each volume is 103 μm² per μm³ and ε is −3.0 + 3.3i for the polarisation that absorbs most. The sphere's plasmon needs ε₁ near −3.5 and a small ε₂.", "From 4.12 eV to 4.48 eV, ε₁ is negative for one polarisation and positive for another, and that is the widest of several such stretches. But to count as hyperbolic it has to be larger in size than ε₂ in both, and no such range is 0.05 eV wide. Within that stretch it comes nearest at 4.17 eV, where ε is −0.31 + 3.2i across c and 0.32 + 2.8i along c."]}, "run_times": {"this_property": ["r²SCAN single point with independent-particle optics (12 atoms, 256 k-points, 186 bands, k·p interpolation between the k-points): 2.6 min on 4 vCPUs (AMD EPYC)."]}}